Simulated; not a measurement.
{"material": "amorphous SiO₂/largely crystalline HfO₂ with an oxide layer of 50% Cs and 50% Sc", "family": "dipole layers between amorphous silica and largely crystalline hafnia", "design": {"dopant": "Cs", "codopant": "Sc", "share": 50}, "added_cations_1e14_per_cm2": {"Cs": 3.63, "Sc": 3.63}, "method": "Learned potentials made this structure. NEP89 quenched the two films, and PET-MAD relaxed them, and then, with every mass set to 25 u, melted the middle of the stack at 5000 K, held it at 3200 K for 4.5 ps, cooled it to 1400 K in 9 ps and then to 100 K, and relaxed it. r²SCAN at 500 eV (PAW, Γ point, dipole correction) then relaxed it for up to 12 steps, towards 0.12 eV/Å. Atoms tagged 0 stayed where the potentials put them, and those tagged 2 moved as one body. The undoped stacks' and crystalline oxides' values were calculated beforehand in the DFT code, with the same PAW files. A threshold shift is the vacuum step of a blank, which is the same stack with a layer of HfO₂, less this stack's.", "check_against_measurements": "This method missed its check: for six elements, differences between mean shifts were 0.32 V off, where 0.25 was allowed and predicting no change gives 0.44. That supports a large change's direction, and not its size. The other quantities are unchecked. No measured shift was compared for Cs. Measured with Sc alone, in other stacks: −0.05 V for a whole film of its oxide, with fixed charge taken out (Adachi et al., ECS Transactions 11(4), 157, 2007).", "limits": "There is no silicon channel, gate metal or fixed charge, and the layer was put at the interface by hand. The potentials have no explicit long-range electrostatics. PET-MAD's energies favour large dipoles more than r²SCAN's do, so it probably exaggerates differences between layers. The slab's free faces can set its gap. The melt's height is fixed by an assumed volume for each oxide, which the added thickness mostly repeats.", "note": "This is one small glass. Its step scatters from glass to glass by 0.6 to 1.2 V, depending on the layer, so only the mean of many is a prediction. A state's shares are as the DFT code divides it among the atoms, and another division would give other shares.", "zero_of_the_shifts": "The blank only adds HfO₂ to HfO₂, which should shift nothing, yet its vacuum step lies 0.26 ± 0.05 V from that of the stack with no layer, for an unknown cause. So the zero of these shifts is unsure by about that much, and those from the blank were mostly more negative than the measured ones.", "threshold_shift_of_all_cells_V": {"mean": -1.004, "standard_error": 0.094, "cells": 127, "mean_from_the_stack_with_no_layer": -0.738}, "r2SCAN": {"vacuum_step_hafnia_less_silica_eV": -2.033, "slab_gap_eV": 2.575, "highest_filled_state_shares": {"Si": 0.05, "O": 0.94, "Hf": 0.0, "Sc": 0.0, "Cs": 0.01}, "lowest_empty_state_shares": {"Si": 0.0, "O": 0.37, "Hf": 0.35, "Sc": 0.28, "Cs": 0.0}, "threshold_shift_V": 0.637, "largest_force_left_eV_per_angstrom": 0.115, "dopants": {"Cs": {"effective_coordination_number": 5.08, "oxygen_bond_angstrom": 3.092, "share_of_its_oxygens_on_Si": 0.63, "share_of_its_oxygens_on_Hf": 0.42}, "Sc": {"effective_coordination_number": 4.58, "oxygen_bond_angstrom": 2.077, "share_of_its_oxygens_on_Si": 0.35, "share_of_its_oxygens_on_Hf": 0.71}}, "Si_O_Si_bridges": 44, "oxygens_on_one_Si": 8, "O_O_bonds": 0}, "structure_from_the_learned_potentials": {"cell_angstrom": [10.5, 10.5, 29.0], "elements": "Si O O Si O O O O O O O O O O Si O O O O Si O Si O Si O O O Si O O Si O Si Si O O O O O Si O O Si Si Si Si Si O O O O O O Si Si O O O Si Si Si Si O O O O O O Si Si O O O O Hf O O Hf Hf O O Hf O O O O O Hf Hf O O Hf Hf O O Hf O O O O O Hf O O O Hf Hf Hf O O Hf O O O Hf O O O O O O O O Hf O Hf Hf Hf Hf O O O O O O O O Hf Hf Hf Hf O O O O O Sc O O Cs O Sc Sc Cs Sc Cs O Cs O O", "tags": "1001111100110100100000001010110110011001000101000001100100111100111110012212212222211111122211212111212122211212122211221122112121112212122211111111111111111111", "positions_angstrom": [[6.015, 5.853, 9.525], [6.033, 1.217, 6.037], [3.886, 8.082, 8.353], [1.008, 0.806, 10.344], [5.46, 9.608, 16.429], [0.454, 7.089, 11.538], [10.328, 0.519, 9.271], [6.543, 2.14, 9.858], [4.447, 2.524, 7.764], [1.002, 2.716, 5.001], [1.346, 9.833, 11.11], [7.04, 8.756, 12.033], [8.086, 0.843, 7.723], [1.425, 7.88, 9.418], [3.244, 1.565, 8.294], [6.092, 9.52, 7.57], [2.99, 7.732, 11.59], [9.304, 9.105, 7.772], [6.905, 5.936, 5.766], [1.547, 9.244, 5.604], [5.449, 5.414, 8.016], [9.769, 4.477, 8.233], [0.288, 3.91, 7.133], [2.596, 6.413, 5.727], [6.765, 7.318, 9.677], [10.462, 9.365, 5.325], [8.084, 9.706, 9.934], [6.982, 0.121, 6.74], [3.918, 5.621, 13.06], [2.267, 5.29, 10.988], [2.14, 1.703, 5.615], [0.032, 4.465, 12.017], [3.528, 6.153, 11.594], [4.805, 9.402, 8.541], [7.857, 9.764, 5.671], [8.891, 3.299, 8.891], [3.07, 9.892, 15.24], [8.753, 5.523, 7.543], [1.642, 5.239, 5.129], [4.387, 8.955, 15.348], [5.622, 3.816, 5.865], [9.032, 7.354, 5.708], [8.516, 5.862, 5.979], [6.838, 8.782, 10.422], [4.952, 2.414, 6.213], [9.913, 2.918, 12.198], [9.152, 8.893, 6.137], [4.192, 6.049, 5.708], [2.104, 0.169, 5.063], [2.278, 7.878, 5.022], [9.487, 4.816, 5.118], [2.413, 1.494, 9.739], [0.477, 1.85, 11.442], [5.515, 5.344, 6.38], [2.284, 7.912, 8.105], [5.397, 9.476, 10.054], [2.138, 6.531, 7.282], [2.01, 1.713, 7.251], [8.943, 10.359, 8.722], [1.556, 8.201, 10.978], [0.648, 5.511, 10.948], [7.674, 3.202, 10.013], [3.814, 0.082, 8.131], [1.738, 9.137, 7.208], [0.068, 5.244, 9.462], [8.488, 2.95, 11.435], [4.725, 5.926, 10.526], [5.182, 8.878, 13.911], [6.686, 8.296, 13.55], [0.465, 4.179, 5.543], [3.65, 2.209, 5.266], [6.651, 6.693, 13.63], [7.265, 10.107, 23.933], [2.017, 3.096, 23.95], [7.418, 8.326, 19.882], [2.017, 10.1, 23.938], [4.46, 6.593, 23.999], [2.302, 1.393, 19.893], [5.889, 3.096, 22.459], [9.704, 3.1, 23.996], [7.264, 3.103, 23.926], [0.644, 10.101, 22.467], [9.706, 6.603, 23.99], [3.793, 4.757, 18.045], [0.902, 3.121, 20.282], [8.647, 8.587, 18.129], [3.359, 6.734, 19.555], [7.325, 4.862, 19.959], [10.125, 2.978, 18.535], [2.017, 6.603, 23.949], [4.46, 3.091, 23.994], [0.646, 3.102, 22.476], [2.252, 8.404, 19.837], [3.632, 1.336, 18.082], [10.03, 4.85, 22.181], [4.924, 10.139, 18.567], [2.053, 8.348, 21.987], [0.887, 10.161, 20.244], [6.142, 10.091, 20.287], [0.758, 8.263, 18.445], [7.301, 8.35, 21.982], [7.551, 4.874, 16.501], [10.028, 8.352, 22.175], [0.927, 6.558, 20.332], [2.056, 4.853, 21.994], [8.559, 8.351, 23.564], [3.309, 1.343, 23.572], [7.56, 1.315, 19.849], [8.93, 6.444, 16.678], [7.303, 4.858, 21.978], [4.833, 3.075, 18.622], [4.46, 10.093, 23.997], [0.31, 10.1, 16.66], [9.706, 10.101, 23.99], [8.556, 1.351, 23.561], [7.3, 1.351, 21.975], [8.62, 10.054, 20.141], [8.646, 3.237, 19.895], [10.028, 1.354, 22.177], [4.773, 1.344, 22.175], [7.706, 8.83, 14.706], [1.036, 1.424, 18.29], [4.778, 4.847, 22.184], [3.309, 8.343, 23.572], [3.275, 8.919, 17.966], [10.104, 6.657, 18.358], [8.556, 4.85, 23.564], [10.079, 10.097, 18.568], [5.891, 10.097, 22.464], [9.12, 3.695, 16.96], [3.412, 3.143, 20.032], [8.942, 1.274, 18.31], [2.053, 1.356, 21.987], [4.777, 8.344, 22.181], [0.736, 4.912, 18.294], [7.266, 6.602, 23.943], [6.234, 6.5, 16.562], [0.647, 6.601, 22.472], [5.895, 6.597, 22.469], [3.312, 4.844, 23.577], [2.257, 4.956, 19.747], [6.218, 6.542, 20.385], [8.636, 6.425, 19.652], [3.463, 10.162, 20.098], [5.986, 8.294, 18.457], [6.15, 1.36, 18.374], [7.36, 8.148, 16.589], [6.064, 3.124, 20.332], [6.528, 4.34, 18.15], [10.44, 9.942, 13.81], [7.046, 4.749, 10.07], [2.181, 10.427, 16.891], [5.226, 5.867, 14.596], [0.919, 4.712, 14.927], [4.476, 6.872, 17.767], [4.608, 2.628, 11.707], [6.323, 4.243, 15.118], [7.541, 1.417, 15.23], [4.017, 7.368, 15.751], [9.857, 2.527, 13.719]]}, "structure_after_r2SCAN": {"cell_angstrom": [10.5, 10.5, 29.0], "elements": "Si O O Si O O O O O O O O O O Si O O O O Si O Si O Si O O O Si O O Si O Si Si O O O O O Si O O Si Si Si Si Si O O O O O O Si Si O O O Si Si Si Si O O O O O O Si Si O O O O Hf O O Hf Hf O O Hf O O O O O Hf Hf O O Hf Hf O O Hf O O O O O Hf O O O Hf Hf Hf O O Hf O O O Hf O O O O O O O O Hf O Hf Hf Hf Hf O O O O O O O O Hf Hf Hf Hf O O O O O Sc O O Cs O Sc Sc Cs Sc Cs O Cs O O", "tags": "1001111100110100100000001010110110011001000101000001100100111100111110012212212222211111122211212111212122211212122211221122112121112212122211111111111111111111", "positions_angstrom": [[6.039, 5.853, 9.51], [6.033, 1.217, 6.037], [3.886, 8.082, 8.353], [1.019, 0.814, 10.34], [5.043, 9.826, 16.238], [0.477, 7.102, 11.538], [10.331, 0.518, 9.28], [6.573, 2.163, 9.905], [4.447, 2.524, 7.764], [1.002, 2.716, 5.001], [1.359, 9.845, 11.111], [6.975, 8.848, 11.993], [8.086, 0.843, 7.723], [1.4, 7.908, 9.403], [3.244, 1.565, 8.294], [6.092, 9.52, 7.57], [3.019, 7.734, 11.508], [9.304, 9.105, 7.772], [6.905, 5.936, 5.766], [1.547, 9.244, 5.604], [5.449, 5.414, 8.016], [9.769, 4.477, 8.233], [0.288, 3.91, 7.133], [2.596, 6.413, 5.727], [6.754, 7.339, 9.656], [10.462, 9.365, 5.325], [8.095, 9.709, 9.926], [6.982, 0.121, 6.74], [3.688, 5.572, 12.96], [2.257, 5.337, 10.766], [2.14, 1.703, 5.615], [0.106, 4.478, 11.967], [3.487, 6.136, 11.473], [4.805, 9.402, 8.541], [7.857, 9.764, 5.671], [8.92, 3.29, 8.911], [2.703, 10.101, 14.968], [8.753, 5.523, 7.543], [1.642, 5.239, 5.129], [4.035, 9.187, 15.095], [5.622, 3.816, 5.865], [9.032, 7.354, 5.708], [8.516, 5.862, 5.979], [6.827, 8.807, 10.379], [4.952, 2.414, 6.213], [9.961, 2.952, 12.187], [9.152, 8.893, 6.137], [4.192, 6.049, 5.708], [2.104, 0.169, 5.063], [2.278, 7.878, 5.022], [9.487, 4.816, 5.118], [2.418, 1.503, 9.742], [0.477, 1.847, 11.445], [5.515, 5.344, 6.38], [2.284, 7.912, 8.105], [5.385, 9.503, 10.047], [2.138, 6.531, 7.282], [2.01, 1.713, 7.251], [8.953, 10.366, 8.713], [1.569, 8.219, 10.957], [0.652, 5.545, 10.885], [7.701, 3.226, 10.034], [3.814, 0.082, 8.131], [1.738, 9.137, 7.208], [0.015, 5.304, 9.435], [8.519, 2.991, 11.462], [4.768, 5.904, 10.533], [4.908, 9.172, 13.697], [6.396, 8.494, 13.455], [0.465, 4.179, 5.543], [3.65, 2.209, 5.266], [6.299, 6.901, 13.597], [6.857, 10.314, 23.697], [1.609, 3.303, 23.714], [7.009, 8.54, 19.661], [1.61, 10.308, 23.702], [4.053, 6.8, 23.763], [1.909, 1.602, 19.656], [5.482, 3.303, 22.223], [9.297, 3.307, 23.76], [6.857, 3.31, 23.69], [0.237, 10.308, 22.23], [9.298, 6.81, 23.754], [3.414, 4.983, 17.812], [0.506, 3.319, 20.059], [8.248, 8.788, 17.94], [2.951, 6.956, 19.328], [6.917, 5.066, 19.732], [9.737, 3.174, 18.329], [1.609, 6.81, 23.713], [4.053, 3.298, 23.758], [0.239, 3.31, 22.239], [1.85, 8.624, 19.599], [3.231, 1.549, 17.832], [9.622, 5.058, 21.945], [4.527, 10.356, 18.311], [1.646, 8.556, 21.751], [0.487, 10.372, 20.013], [5.738, 10.296, 20.044], [0.343, 8.46, 18.234], [6.894, 8.558, 21.746], [7.197, 5.046, 16.298], [9.62, 8.559, 21.939], [0.523, 6.761, 20.102], [1.648, 5.06, 21.758], [8.152, 8.558, 23.328], [2.901, 1.551, 23.336], [7.161, 1.527, 19.617], [8.534, 6.653, 16.487], [6.895, 5.066, 21.742], [4.44, 3.281, 18.379], [4.052, 10.3, 23.761], [-0.084, 10.29, 16.432], [9.298, 10.308, 23.754], [8.148, 1.558, 23.325], [6.892, 1.559, 21.739], [8.221, 10.273, 19.927], [8.245, 3.451, 19.669], [9.621, 1.561, 21.941], [4.366, 1.551, 21.939], [7.373, 9.048, 14.635], [0.64, 1.623, 18.06], [4.371, 5.054, 21.948], [2.901, 8.55, 23.336], [2.845, 9.136, 17.726], [9.711, 6.85, 18.16], [8.149, 5.058, 23.328], [9.684, 10.298, 18.337], [5.483, 10.304, 22.228], [8.769, 3.902, 16.752], [3.012, 3.354, 19.784], [8.551, 1.481, 18.095], [1.645, 1.563, 21.751], [4.369, 8.552, 21.945], [0.354, 5.117, 18.083], [6.859, 6.809, 23.707], [5.825, 6.628, 16.428], [0.24, 6.809, 22.236], [5.488, 6.804, 22.233], [2.904, 5.051, 23.341], [1.874, 5.17, 19.517], [5.805, 6.745, 20.145], [8.232, 6.614, 19.436], [3.066, 10.377, 19.861], [5.577, 8.493, 18.24], [5.755, 1.565, 18.144], [6.977, 8.291, 16.43], [5.647, 3.332, 20.106], [6.164, 4.481, 17.929], [10.069, 9.887, 13.533], [7.098, 4.781, 10.058], [1.787, 10.659, 16.609], [4.882, 5.985, 14.482], [0.726, 4.969, 14.818], [4.073, 7.108, 17.542], [4.687, 2.377, 11.84], [6.016, 4.354, 14.932], [7.492, 1.609, 15.046], [3.682, 7.601, 15.492], [9.919, 2.611, 13.724]]}, "run_times": ["melt and quench of 2 cells with the learned potential PET-MAD, 64 runs (160 atoms): 2,066 to 4,854 s each on 4 vCPUs (AMD EPYC, Intel Xeon).", "r²SCAN relaxation, 127 runs (160 atoms): 124 to 1,353 s each on 16 vCPUs (AMD EPYC, Intel Xeon).", "HSE06 single point, 4 runs (160 atoms): 469 to 1,361 s each on 16 vCPUs (AMD EPYC, Intel Xeon)."]}